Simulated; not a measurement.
{"formula": "C10H8Cl2O3", "space_group": "Cc", "property": "band gap", "method": {"name": "HSE06, without phonons or spin–orbit coupling, but for the values that name the coupling", "program": "dft", "known_error": ""}, "notes": ["Coordinates of k are in the reciprocal axes of the conventional cell."], "structure": {"cell": {"a": 15.704, "b": 3.646, "c": 17.952, "beta": 108.72}, "sites": [["C", "4a", 0, 0.0231, 0], ["C", "4a", 0.0381, 0.0786, 0.9413], ["C", "4a", 0.0521, 0.0928, 0.0773], ["C", "4a", 0.1272, 0.1954, 0.9576], ["C", "4a", 0.1399, 0.2165, 0.0963], ["C", "4a", 0.1613, 0.2441, 0.891], ["C", "4a", 0.1768, 0.2649, 0.0364], ["C", "4a", 0.2446, 0.138, 0.8907], ["C", "4a", 0.2697, 0.1976, 0.8217], ["C", "4a", 0.3798, 0.1415, 0.7597], ["H", "4a", -0.0013, 0.025, 0.8808], ["H", "4a", 0.1317, 0.4056, 0.7868], ["H", "4a", 0.1787, 0.2801, 0.1564], ["H", "4a", 0.2907, 0.0032, 0.941], ["H", "4a", 0.3342, -0.006, 0.2082], ["H", "4a", 0.3795, 0.4342, 0.7478], ["H", "4a", 0.4475, 0.0315, 0.7746], ["H", "4a", 0.4315, 0.4263, 0.986], ["O", "4a", 0.1014, 0.3924, 0.8282], ["O", "4a", 0.2212, 0.3486, 0.761], ["O", "4a", 0.3523, 0.0771, 0.8278], ["Cl", "4a", 0.0078, 0.0263, 0.153], ["Cl", "4a", 0.286, 0.4311, 0.0646]], "relaxed_in": "r²SCAN+rVV10", "starting_structure": "a measured one from the Crystallography Open Database"}, "values": {"band_gap_eV": 3.72, "gap_type": "indirect", "valence_top_at": "zone-boundary point k = (1, 0, 0)", "conduction_bottom_at": "zone-boundary point k = (0.5, 0.5, 0)", "least_direct_gap_eV": 4.06, "least_direct_gap_at": "Γ", "band_gap_with_spin_orbit_eV": 3.72}, "ground_state": {"method": "r²SCAN+rVV10", "program": "dft", "energy_above_hull_meV_per_atom": 261, "band_gap_eV": 2.98, "magnetic_order": "none"}, "notes_on_the_results": {"notes": ["Spin–orbit coupling doesn't change the gap in r²SCAN on this structure, and so is taken not to change HSE06's.", "The remaining notes are on the crystal's structure and ground state.", "Its volume ends 7% smaller than in the measured structure from which it began. The calculation leaves out thermal and zero-point expansion."]}, "run_times": {"this_property": ["HSE06 single point with band energies (46 atoms, 40 k-points, bands at 4 k-points): 44 s on 32 vCPUs (AMD EPYC).", "r²SCAN single point, 2 runs (46 atoms): 9 s (40 k-points) and 18 s (80 k-points) on 16 vCPUs (AMD EPYC).", "r²SCAN single point with band energies, 2 runs (46 atoms, 40 k-points): 17 s (bands at 32 k-points) and 40 s (bands at 61 k-points) on 16 vCPUs.", "r²SCAN+SOC single point with band energies (46 atoms, 40 k-points, with a search for the band edges over many further k-points): 79 s on 16 vCPUs (AMD EPYC).", "Together these used 67 vCPU-minutes.", "Of these, the runs added for a study of the band edges with spin–orbit coupling (methods run: r²SCAN, r²SCAN+SOC) used 43 vCPU-minutes.", "A calculation may also rest on runs that weren't added for it."]}}